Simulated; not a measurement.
{"formula": "HfAg2Zn9", "space_group": "R-3m", "property": "plasma frequency and Fermi velocity", "method": {"name": "r²SCAN", "program": "The DFT code and BoltzTraP2 26.3.1", "known_error": "In our tests on 28 metals, its plasma frequencies missed the measured ones by 13% in the median and were mostly too high, most of all in the magnets Fe and FeSn, at 1.7 and 2.6 times the measured."}, "notes": ["BoltzTraP2 interpolated the bands from 6228 irreducible k-points. The sums over the Fermi surface are at 300 K, without spin–orbit coupling. The plasma frequency is Drude's, unscreened. All electrons are taken to have one mean free path λ, which isn't calculated. Correlations that make electrons heavier are left out."], "structure": {"cell": {"a": 5.076, "c": 24.419}, "sites": [["Hf", "3a", 0, 0, 0], ["Ag", "6c", 0, 0, 0.1389], ["Zn", "3b", 0, 0, 0.5], ["Zn", "6c", 0, 0, 0.3333], ["Zn", "18h", 0.1646, 0.8354, 0.2488]], "relaxed_in": "r²SCAN", "starting_structure": "a calculated one from the Alexandria database"}, "values": {"plasma_frequency_eV": 3.61, "rms_fermi_velocity_1e5_m_per_s": 5.08, "resistivity_times_mean_free_path_1e-16_ohm_m2": 21.6, "lowest_plasma_frequency_eV": 3.36, "highest_plasma_frequency_eV": 3.73, "resistivity_times_mean_free_path_along_best_axis_1e-16_ohm_m2": 19.9, "resistivity_times_mean_free_path_along_worst_axis_1e-16_ohm_m2": 26.1}, "ground_state": {"method": "r²SCAN", "program": "dft", "energy_above_hull_meV_per_atom": 66, "magnetic_order": "none"}, "notes_on_the_results": {"notes": ["The plasma frequency is 3.73 eV in the ab plane and 3.36 along c, with a root mean square of 3.61. On their own k-mesh, these sums have 0.29 states per eV and atom at the Fermi level.", "The resistivity times λ is 19.9 × 10⁻¹⁶ Ω m² in the ab plane and 26.1 along c, with a harmonic mean of 21.6."]}, "run_times": {"this_property": ["r²SCAN single point with band energies (12 atoms, 256 k-points, bands at 58 k-points): 29 s on 4 vCPUs (Intel Xeon).", "r²SCAN single point with band energies, 14 runs (12 atoms, 256 k-points): from 15 s (bands at 132 k-points) to 73 s (bands at 1,064 k-points) on 16 vCPUs, summing to 10 min.", "BoltzTraP2, band interpolation and Boltzmann transport, 5 runs (12 atoms, 5 bands): from 4 s (58 irreducible k-points) to 25 s (2,128 irreducible k-points) on 4 vCPUs (AMD EPYC), summing to 46 s.", "BoltzTraP2, band interpolation and Boltzmann transport (12 atoms, 5 bands, 6,228 irreducible k-points): 2.8 min on 32 vCPUs (AMD EPYC).", "Together these used 4.3 vCPU-hours."]}}